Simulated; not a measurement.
{"formula": "Sc6Rh5Ag", "space_group": "Immm", "property": "relaxed structure and formation energy", "method": {"name": "r²SCAN", "program": "dft", "known_error": "On alloys and other crystals with few anions or none in our tests, it missed measured formation enthalpies by 0.05 eV per atom and volumes by 1.5% on average. Its competing phases and elements may have used any of our builds. Put on one zero, their energies agreed within 0.13 meV per atom in nine of ten, but about one magnetic run in fifty ended in another state."}, "notes": ["A learned potential took the relaxation's first steps, and DFT finished it. No distortion of lower symmetry was looked for, except any that an order of spins or orbitals brings, so the crystal may be unstable against one.", "The hull is built from a list of measured and predicted phases of these elements, in the same method. Most of those were relaxed by a learned potential and then loosely by DFT, which in a few left the potential's cell as it was.", "In our tests the cohesive energies of 22 transition metals missed by 0.4 eV per atom on average, and a compound carries its elements' errors in proportion.", "The states at the Fermi level are averaged over about 0.1 eV.", "A label such as Sc1 counts that element's sites, in the structure's order.", "The formation energy is relative to hcp Sc (ferromagnetic in r²SCAN, unlike the real metal; the moments lower that metal by about 40 meV per Sc atom), fcc Rh and fcc Ag.", "Our list of phases has no other structure of this formula, so none was compared."], "values": {"formation_energy_eV_per_atom": -0.913, "energy_above_hull_meV_per_atom": 26, "cohesive_energy_eV_per_atom": 5.43, "band_gap_eV": 0.0, "states_at_fermi_level_per_eV_per_atom": 0.5, "unenhanced_sommerfeld_coefficient_mJ_per_K2_per_mol_of_atoms": 1.17, "density_g_per_cm3": 7.24, "volume_Å3_per_atom": 17.06, "magnetic_order": "none", "dimensions_of_bonding": 3, "is_polar": false, "nearest_neighbours_Å": {"Sc–Rh": 2.76, "Sc–Ag": 2.84}, "neighbours": {"Sc1": "6 Rh (2 at 2.77, 2 at 2.78 and 2 at 2.84 Å), 2 Ag at 2.84 Å and 6 Sc (1 at 3.10, 4 at 3.30 and 1 at 3.32 Å)", "Sc2": "7 Rh at 2.76 to 2.84 Å, 1 Ag at 2.87 Å and 6 Sc at 3.16 to 3.30 Å", "Rh1": "8 Sc (4 at 2.78 and 4 at 2.84 Å), 2 Ag at 3.21 Å and 4 Rh at 3.25 Å", "Rh2": "8 Sc (2 at 2.77, 2 at 2.79 and 4 at 2.80 Å) and 6 Rh (2 at 3.21, 2 at 3.25 and 2 at 3.27 Å)", "Rh3": "8 Sc (2 at 2.76, 4 at 2.82 and 2 at 2.84 Å), 4 Rh (2 at 3.21 and 2 at 3.27 Å) and 2 Ag at 3.25 Å", "Ag": "8 Sc (4 at 2.84 and 4 at 2.87 Å) and 6 Rh (2 at 3.21 and 4 at 3.25 Å)"}, "lowest_mixture_of_other_formulas": [{"formula": "Sc5Rh4Ag", "space_group": "P4/mmm", "share_of_atoms": 0.833, "formation_energy_eV_per_atom": -0.912, "structure_is_from": "OQMD"}, {"formula": "ScRh", "space_group": "Pm-3m", "share_of_atoms": 0.167, "formation_energy_eV_per_atom": -1.075, "structure_is_from": "the Materials Project"}], "energy_above_that_mixture_meV_per_atom": 26}, "structure": {"cell": {"a": 4.608, "b": 6.425, "c": 13.829}, "sites": [["Sc", "4g", 0, 0.2415, 0], ["Sc", "8l", 0, 0.2537, 0.3295], ["Rh", "2b", 0, 0.5, 0.5], ["Rh", "4i", 0, 0, 0.1658], ["Rh", "4j", 0.5, 0, 0.3338], ["Ag", "2c", 0.5, 0.5, 0]], "relaxed_in": "r²SCAN", "before_relaxation": {"source": "a calculated one from the Alexandria database", "space_group": "Immm", "cell": {"a": 4.633, "b": 6.468, "c": 13.895}, "sites": [["Sc", "4g", 0, 0.2412, 0], ["Sc", "8l", 0, 0.2538, 0.3295], ["Rh", "2b", 0, 0.5, 0.5], ["Rh", "4i", 0, 0, 0.166], ["Rh", "4j", 0.5, 0, 0.3341], ["Ag", "2c", 0.5, 0.5, 0]]}}, "notes_on_the_results": {"notes": ["No lower state came from starting with parallel or opposed spins."]}, "run_times": {"relaxation_and_ground_state": ["The learned potential PET-MAD, first guess at the structure, which DFT may not use (12 atoms): 15 s on 4 vCPUs (AMD EPYC).", "r²SCAN single point, 9 runs (12 atoms): from 10 s (160 k-points, light settings) to 26 s (160 k-points, spin-polarised, light settings) on 4 vCPUs (AMD EPYC), summing to 3.0 min.", "r²SCAN single point, 2 runs: 11 s (12 atoms, 480 k-points) and 19 s (24 atoms, 80 k-points, spin-polarised, light settings) on 16 vCPUs (AMD EPYC).", "r²SCAN relaxation, 2 runs (12 atoms): 11 s (192 k-points, 5 steps) and 18 s (480 k-points, 4 steps) on 16 vCPUs (AMD EPYC).", "r²SCAN single point with band energies (12 atoms, 240 k-points, bands at 194 k-points): 11 s on 16 vCPUs (AMD EPYC).", "Together these used 32 vCPU-minutes."]}}